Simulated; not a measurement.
{"formula": "KNaGdTaO5", "space_group": "P4/nmm", "property": "magnetic ordering temperature, exchange couplings and magnons", "method": {"name": "r²SCAN fit to collinear orders' energies, with a classical Monte Carlo", "program": "The DFT code and UppASD 6.0.2", "known_error": "Our tests had too few crystals with such spins to give its error."}, "notes": ["These values belong to the calculated collinear order, which may well not be the real one, and another order would have others.", "The couplings are from the energies of collinear orders, with the relaxed crystal held. 13 runs were made, in cells of up to 36 atoms. The k-meshes have 16 to 36 points.", "The model leaves out anisotropy, which can hold a collinear order against a small gain.", "The Curie–Weiss temperature is much rougher than an ordering temperature, and can have the wrong sign where couplings compete.", "A coupling's neighbours are the number of such pairs that an atom of its first site has, on average.", "With the same couplings, quantum spins S would have mean-field and Curie–Weiss temperatures (S + 1)/S times as large as these classical ones.", "The model leaves out the spins' dipolar energy, which matters where they order at a few kelvin.", "The values leave out spin–orbit coupling.", "The remaining notes are on the crystal's structure and ground state.", "In a wide-gap oxide of Ti, V, Nb, Ta, Mo or W, the gap in r²SCAN is typically 0 to 15% below the measured edge of absorption, by our tests.", "r²SCAN can choose the wrong magnetic order, or give one to a crystal that really has none."], "caution": "Some of these results are doubtful; see the notes after them.", "structure": {"origin_choice": 2, "cell": {"a": 5.666, "c": 8.215}, "sites": [["K", "2a", 0.75, 0.25, 0], ["Na", "2c", 0.25, 0.25, 0.2413], ["Gd", "2b", 0.75, 0.25, 0.5], ["Ta", "2c", 0.25, 0.25, 0.7394], ["O", "2c", 0.25, 0.25, 0.9641], ["O", "8j", 0.018, 0.018, 0.6677]], "relaxed_in": "r²SCAN", "starting_structure": "a calculated one from the Materials Project"}, "values": {"curie_temperature_K": null, "mean_field_temperature_K": null, "curie_weiss_temperature_K": -0.088, "model_keeps_the_order": false, "magnon_bandwidth_meV": null, "mean_spins_with_what_they_induce_μB": {"Gd": 7.0}, "chief_couplings": [{"pair": "Gd–Gd", "distance_Å": 4.01, "neighbours": 4, "J_meV": 0.03}, {"pair": "Gd–Gd", "distance_Å": 5.67, "neighbours": 4, "J_meV": -0.04}, {"pair": "Gd–Gd", "distance_Å": 8.01, "neighbours": 4, "J_meV": 0.0}, {"pair": "Gd–Gd", "distance_Å": 8.21, "neighbours": 2, "J_meV": 0.0}]}, "ground_state": {"method": "r²SCAN", "program": "dft", "energy_above_hull_meV_per_atom": 0, "magnetic_order": "ferromagnetic", "kind_of_order_is_decided_in_this_method": false}, "notes_on_the_results": {"notes": ["They are fitted to E = −Σ J e·e over pairs of unit vectors, so a positive J favours parallel spins. There are 4 couplings, out to 8.2 Å, which take in those of longer bonds. The fit misses the energies by 0.00 meV per spin, where those energies span 0.22 meV per spin. One of the orders lies 0.09 meV per spin below the calculated order.", "All of one atom's couplings add up to: Gd −0.02 meV.", "Cooled in UppASD, the model ends in a spiral or canted state, 0.09 meV per spin below this order. In that state the Gd–Gd pairs at 4.01 Å that are parallel in this order have a mean cosine of 0.00, and the Gd–Gd pairs at 5.67 Å that are parallel in this order have a mean cosine of −1.00.", "In a classical Monte Carlo (UppASD) the cooled state orders at 0.28 K, against 0.59 K in mean field. Since that state isn't the collinear order that was calculated, neither of its temperatures is given as a value. In one direction its order has next to no stiffness, since its layers or chains are hardly coupled or since couplings cancel, and a lone layer or chain of such spins never quite orders. So the Monte Carlo's figure is only an estimate: the temperature at which the order spreads across the finite sample that was simulated, or across one of its layers. Whether and where the real crystal orders would depend on its anisotropy and on quantum fluctuations, which are left out.", "The remaining notes are on the crystal's structure and ground state.", "The magnetic order is undecided, since the lowest states are too close to rank with confidence.", "The gap depends on the order: in r²SCAN and on the same k-points, another state, with opposed spins and no net moment, has a gap that is 0.31 eV wider."]}, "run_times": {"this_property": ["r²SCAN single point, 3 runs (36 atoms, spin-polarised): from 15 s (3×3×3 k-mesh) to 27 s (16 k-points) on 16 vCPUs (AMD EPYC), summing to 61 s.", "r²SCAN single point, 10 runs (spin-polarised): from 17 s to 41 s (both of those: 36 atoms, 16 k-points) on 4 vCPUs (AMD EPYC), summing to 4.7 min.", "UppASD, classical Heisenberg Monte Carlo temperature scan with the model's ground state (2 spins and 14 couplings per cell, supercells of some thousands of spins): 44 s on 16 vCPUs (Intel Xeon).", "Together these used 47 vCPU-minutes."]}}